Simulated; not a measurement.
{"formula": "LaBiO4", "space_group": "C2/c", "property": "dielectric response", "method": {"name": "r²SCAN perturbation theory, at 0 K", "program": "dft", "known_error": "In our tests of r²SCAN on salts of Pb or Bi, without spin–orbit coupling, the static permittivity was typically 17% from the measured one and up to 68% (12 crystals), and no electronic permittivity under 10 was compared with a measurement."}, "notes": ["The indices and the reflectance, at normal incidence, hold well below the gap and above the vibrations, and the polarisability is by Clausius and Mossotti's relation. A single permittivity is a mean over directions, and the single index and the reflectance follow from the mean electronic permittivity. The principal indices are listed lowest first, and the birefringence is their spread.", "Tensors have x along a and y in the plane of a and b, and a Born tensor is that of the atom at its site's listed position, with a row for each direction of the field. An element's sites are numbered in the structure's order.", "The listed frequencies are harmonic, at Γ and transverse, with each degenerate set given once. Stability away from Γ wasn't calculated.", "The remaining notes are on the crystal's structure and ground state.", "The gap in r²SCAN is typically 20 to 30% too narrow, by our tests."], "caution": "Some of these results are doubtful; see the notes after them.", "structure": {"cell": {"a": 7.433, "b": 11.575, "c": 5.333, "beta": 128.98}, "sites": [["La", "4e", 0, 0.139, 0.25], ["Bi", "4e", 0, 0.5952, 0.25], ["O", "8f", 0.159, 0.2882, 0.6624], ["O", "8f", 0.2306, 0.4706, 0.2215]], "relaxed_in": "r²SCAN", "starting_structure": "a calculated one from the Open Quantum Materials Database"}, "values": {"static_permittivity": 17.4, "electronic_permittivity": 5.04, "ionic_permittivity": 12.3, "refractive_index": 2.25, "principal_refractive_indices": [2.167, 2.229, 2.338], "birefringence": 0.171, "reflectance_below_the_gap": 0.147, "electronic_polarisability_Å3_per_formula_unit": 12.2, "static_permittivity_tensor": [[20.3, 0, -2.4], [0, 14.4, 0], [-2.4, 0, 17.4]], "electronic_permittivity_tensor": [[5.18, 0, -0.37], [0, 4.97, 0], [-0.37, 0, 4.98]], "born_charges_e": [{"site": "La", "mean": 4.39, "tensor": [[4.74, 0, 0.31], [0, 4.0, 0], [0.72, 0, 4.42]]}, {"site": "Bi", "mean": 4.68, "tensor": [[4.82, 0, -0.73], [0, 4.85, 0], [-1.21, 0, 4.36]]}, {"site": "O1", "mean": -2.26, "tensor": [[-2.75, 0.3, 0.21], [0.52, -2.33, -0.63], [0.11, -0.45, -1.7]]}, {"site": "O2", "mean": -2.27, "tensor": [[-2.03, 0.2, 0], [0.22, -2.1, -0.05], [0.13, -0.19, -2.69]]}], "infrared_active_frequencies_cm-1": [130, 134, 137, 172, 211, 211, 257, 301, 330, 337, 458, 472, 539, 544, 594], "permittivity_that_each_adds": [0.58, 0.36, 2.14, 2.36, 0.84, 1.4, 0.51, 1.36, 0.18, 1.22, 0.72, 0.0, 0.12, 0.44, 0.09], "other_optical_frequencies_cm-1": [92, 95, 116, 154, 175, 184, 194, 256, 271, 287, 298, 343, 393, 410, 514, 556, 575, 625], "highest_polar_longitudinal_frequency_cm-1": 635}, "ground_state": {"method": "r²SCAN", "program": "dft", "energy_above_hull_meV_per_atom": 18, "magnetic_order": "none"}, "notes_on_the_results": {"notes": ["The k-mesh may be coarse for the vibrations. It wasn't refined further, since a small error in their forces would change the static permittivity by under 4%.", "Of the 12.3 that the ions add to the mean permittivity, 2.36 comes from the vibration at 172 cm⁻¹ (kinetic energy 45% O, 44% La and 11% Bi), 2.14 from that at 137 cm⁻¹ (58% O and 35% La) and 1.40 from that at 211 cm⁻¹ (60% O, 24% Bi and 17% La). The lowest vibration that adds 0.1 or more is at 130 cm⁻¹ (37% Bi, 32% La and 31% O), and adds 0.58. The polar vibrations' mean frequency, weighted by what each adds and taken over inverse squares, is 191 cm⁻¹.", "The lowest optical vibration's kinetic energy is 62% Bi and 34% La, and the highest one's 98% O.", "With so narrow a gap the electronic permittivity can be far off.", "The structure's symmetry forbids piezoelectricity.", "The remaining notes are on the crystal's structure and ground state.", "The crystal lies 18 meV per atom above another structure of this formula, one from our own calculations in space group P2_1/c."]}, "run_times": {"this_property": ["r²SCAN DFPT Γ-point phonons, permittivity and Born charges with their ground state (12 atoms, 90 k-points, 90-point k-mesh for the density and further k-points of its own for the field's response): 91 s on 16 vCPUs (AMD EPYC)."]}}